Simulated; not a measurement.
{"subject": "a clean grain boundary", "material": "Al (fcc)", "boundary": "Σ83 (119)[1-10] symmetric tilt boundary", "method": "Plane-wave PAW DFT in our DFT code, at 0 K, without vibrations or spin–orbit coupling. The cell is a periodic bicrystal of 60 atoms, with two equivalent boundaries about 13 Å apart. r²SCAN relaxed its atoms (to 0.01 eV/Å, from a shaken start in place of the program's test for saddles) and its third vector, with the other two held at r²SCAN's bulk lattice. The boundary's energy is the bicrystal's excess over the perfect crystal, on the same k-points in the plane. The work of separation is the energy to part one boundary into two faces in the same repeat, so it has no plastic work and no larger reconstruction. The faces are as the cut leaves them, and may keep part of the boundary. r²SCAN relaxed the faces on a coarser mesh, and their energy is on the bicrystal's. The values in PBEsol and RPBE are single points on r²SCAN's structures, scaled evenly to each method's own bulk volume. The bicrystal's mesh has 312 k-points, a Gaussian smearing of 0.15 eV is extrapolated to none, and the smooth cutoff's middle is 450 eV in r²SCAN, 450 eV in PBEsol and 450 eV in RPBE. The search for lower electronic states was on for these energies.", "search": "Potentials only proposed the structures. 2,806 trials, many with annealing, varied the grains' slide and the boundary's number of atoms, in repeats of up to 2 coincidence cells. Most ran on the learned potential NEP89, and the learned potential PET-MAD ranked the best. The first two searches, which were independent, ended on the same energy. r²SCAN relaxed 4 candidates, and this is the lowest that ended soundly, or the simplest within 0.003 J/m² plus 0.7% of it. The cut is the weakest that the potential found among 37 flat and wavy ones, with the two weakest compared in r²SCAN.", "lab_check": "This sort missed its lab check, of clean boundaries in metals. The median of three of our higher-energy boundaries stood for a polycrystal. The energies were measured hot, and ours are at 0 K. Works of separation are unchecked.", "our_tests": "These are of samples from all our crystals. Of 62 boundaries searched again, about three times as long and from other seeds, 4 fell by 3 to 5% in energy and no other by over 1%. In 30, grains 1.7 times as thick changed the energy by 1.3% on average (at most 6.5%), and the excess volume by 0.03 Å (10% of its mean). Relaxing 13 again, with no symmetry and the program's own tolerances and test for saddles, left 12 within 0.5%, while one grain of the other transformed. On six, VASP's r²SCAN was within 3% of our DFT code's in the work of separation, and in the energy within 4%, or 0.003 J/m² for a twin of 0.02.", "geometry": {"relation": "The upper grain is the lower one turned by 180° about the boundary's normal.", "disorientation_deg": 17.9, "lower_grain's_directions": {"x": "[1-10]", "y": "[99-2]"}, "r²SCAN_lattice_constants_A": [3.995, 3.995, 3.995], "in_series": ["symmetric tilt about [1-10], at 17.9° (the tilt angle, which is 0° on (001))"]}, "boundary_energy_J_m2": {"r²SCAN": 0.595, "PBEsol": 0.482, "RPBE": 0.434}, "work_of_separation_J_m2": {"r²SCAN": 1.63, "PBEsol": 1.79, "RPBE": 1.35}, "agreement": "The methods agree on the sign of the boundary's energy, and span 27% of r²SCAN's value. The methods agree on the sign of the work of separation, and span 27% of r²SCAN's value.", "r²SCAN_plain_faces": {"about": "r²SCAN relaxed the perfect crystal's slab, 14 Å thick or more and in its smallest repeat, at the flat cut on this plane that the potential found weakest. Where the grains' planes differ, it's the mean of their two slabs. The work to those faces is the work of that cleaving less the boundary's energy.", "work_of_cleaving_the_perfect_crystal_J_m2": 2.23, "work_of_separation_to_those_faces_J_m2": 1.63}, "r²SCAN_form": {"about": "A bond joins atoms within 3.41 Å. An atom is disturbed if its nearest shells, of twelve or more atoms, lie, as a root mean square, over a tenth of the shortest bond from their places in either grain. A hole's radius is the distance from its middle to the nearest nucleus. Counts are for one boundary.", "excess_volume_A3_per_A2": 0.29, "repeat_in_coincidence_cells": 1, "repeat's_area_A2": 36.3, "the_boundary's_plane_is": "a glide plane", "disturbed_atoms_per_nm2": 38.5, "net_bonds_missing_per_nm2": 8.3, "bonds_cut_in_separation_per_nm2": 49.5, "shortest_distances_A": {"bicrystal": {"Al–Al": 2.62}, "bulk": {"Al–Al": 2.82}}, "roomiest_hole's_radius_A": {"bicrystal": 2.03, "bulk": 2.0}}, "r²SCAN_sites": {"about": "The 11 most disturbed of the boundary's unlike sites, and then the bulk's.", "columns": ["element", "height_over_the_boundary_A", "in_each_repeat", "bonds", "shortest_bond_A", "mean_bond_A", "voronoi_volume_A3"], "rows": [["Al", 0.42, 2, 11, 2.72, 2.88, 17.4], ["Al", 1.34, 2, 12, 2.64, 2.84, 15.9], ["Al", 0.47, 2, 11, 2.62, 2.81, 16.0], ["Al", 3.14, 2, 11, 2.67, 2.79, 16.0], ["Al", 2.61, 2, 11, 2.62, 2.83, 16.5], ["Al", 1.77, 2, 13, 2.81, 2.96, 17.6], ["Al", 1.65, 2, 12, 2.72, 2.85, 16.2], ["Al", 4.13, 2, 12, 2.76, 2.87, 16.6], ["Al", 4.85, 2, 12, 2.73, 2.82, 15.7], ["Al", 3.75, 2, 12, 2.78, 2.85, 16.4], ["Al", 3.49, 2, 12, 2.76, 2.82, 15.9], ["Al", "bulk", null, 12, 2.82, 2.82, 15.9]]}, "r²SCAN_other_forms": [{"repeat_in_coincidence_cells": 1, "boundary_energy_J_m2": 0.596, "excess_volume_A3_per_A2": 0.35}, {"repeat_in_coincidence_cells": 1, "boundary_energy_J_m2": 0.618, "excess_volume_A3_per_A2": 0.26}], "r²SCAN_structure": {"about": "The relaxed bicrystal, in Cartesian Å. One boundary lies at z = 13.44, and the other at about 0.", "cell": [[2.825, 0.0, 0.0], [1.412, 12.867, 0.0], [0.0, 0.0, 26.889]], "atoms": ["Al 2.95 4.49 0.42", "Al 0.74 1.75 0.47", "Al 1.33 6.75 1.34", "Al 1.07 9.60 1.65", "Al 3.71 12.47 1.77", "Al 2.31 2.58 2.61", "Al 2.59 5.23 3.14", "Al 2.52 8.01 3.49", "Al 2.46 10.82 3.75", "Al 0.97 0.71 4.13", "Al 1.05 3.54 4.85", "Al 1.10 6.34 5.29", "Al 1.08 9.12 5.63", "Al 3.85 11.88 5.96", "Al 2.45 1.77 6.41", "Al 2.49 4.66 7.03", "Al 2.51 7.42 7.48", "Al 2.45 10.18 7.82", "Al 1.02 0.09 8.15", "Al 1.07 2.89 8.59", "Al 1.15 5.73 9.31", "Al 1.07 8.48 9.69", "Al 3.83 11.29 9.96", "Al 2.35 1.20 10.31", "Al 2.63 3.85 10.83", "Al 2.64 6.83 11.67", "Al 2.47 9.70 11.80", "Al 2.20 12.55 12.10", "Al 1.37 4.69 12.98", "Al 1.99 1.94 13.03", "Al 1.29 8.38 13.86", "Al 3.49 11.12 13.91", "Al 2.91 6.11 14.79", "Al 3.17 3.26 15.09", "Al 0.52 0.40 15.22", "Al 1.93 10.28 16.06", "Al 1.65 7.64 16.58", "Al 1.71 4.86 16.93", "Al 1.78 2.05 17.20", "Al 3.27 12.16 17.58", "Al 3.19 9.32 18.30", "Al 3.14 6.52 18.74", "Al 3.16 3.75 19.07", "Al 0.39 0.99 19.41", "Al 1.79 11.10 19.86", "Al 1.74 8.20 20.48", "Al 1.73 5.44 20.93", "Al 1.78 2.68 21.26", "Al 3.22 12.78 21.60", "Al 3.17 9.98 22.04", "Al 3.09 7.14 22.76", "Al 3.17 4.39 23.14", "Al 0.40 1.57 23.40", "Al 1.88 11.66 23.75", "Al 1.60 9.02 24.28", "Al 1.60 6.03 25.12", "Al 1.77 3.17 25.24", "Al 2.03 0.32 25.55", "Al 2.86 8.18 26.42", "Al 2.24 10.92 26.47"]}, "run_times": ["search for the boundary's low forms, on the learned potential NEP89 (in LAMMPS) and the learned potential PET-MAD, 2 runs: 741 to 831 s each on 16 vCPUs (AMD EPYC).", "r²SCAN relaxation of the bulk, in our DFT code (1 atoms): 8 s on 16 vCPUs (AMD EPYC).", "r²SCAN relaxation of one form of the boundary, with single points of it and of the perfect crystal, in our DFT code, 4 runs (60 to 62 atoms): 182 to 445 s each on 16 vCPUs (AMD EPYC, Intel Xeon).", "r²SCAN single points of the bicrystal and the perfect crystal, in our DFT code, 3 runs (60 atoms): 285 to 755 s each on 16 vCPUs (AMD EPYC, Intel Xeon).", "search for the weakest cut, on the learned potential PET-MAD (60 atoms): 59 s on 16 vCPUs (AMD EPYC).", "r²SCAN relaxation and single point of the cleaved cell, in our DFT code, 3 runs (32 to 60 atoms): 184 to 509 s each on 16 vCPUs (AMD EPYC, Intel Xeon).", "PBEsol relaxation of the bulk, in our DFT code (1 atoms): 8 s on 16 vCPUs (AMD EPYC).", "PBEsol single points of the bicrystal and the perfect crystal, in our DFT code (31 atoms): 455 s on 16 vCPUs (AMD EPYC 9755).", "PBEsol single point of the cleaved cell, in our DFT code (60 atoms): 295 s on 16 vCPUs (Intel Xeon).", "RPBE relaxation of the bulk, in our DFT code (1 atoms): 9 s on 16 vCPUs (AMD EPYC).", "RPBE single points of the bicrystal and the perfect crystal, in our DFT code (31 atoms): 236 s on 16 vCPUs (AMD EPYC).", "RPBE single point of the cleaved cell, in our DFT code (60 atoms): 295 s on 16 vCPUs (AMD EPYC 9755).", "search for the perfect crystal's weakest flat cut, on the learned potential PET-MAD (32 atoms): 27 s on 8 vCPUs (AMD EPYC)."]}